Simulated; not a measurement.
{"formula": "Cu3Ni3Se8", "space_group": "R-3m", "property": "orbital make-up of the electronic states", "method": {"name": "r²SCAN, with Löwdin's projections of the states", "program": "our DFT code", "known_error": "In our tests on 61 crystals, our DFT code and VASP agreed within 0.05 eV on a centre and 1 point on a share nine times in ten, but another choice of orbitals often changes a share by 10 to 60% of itself, and typically moves a centre by 0.1 eV, or by 0.3 for an early metal's d and 0.7 for a metal's p."}, "notes": ["Our DFT code projects the states on free atoms' orbitals, made orthogonal by Löwdin's method, and our own script averages over energy, so counts and shares are approximate.", "A shell's centre is the mean energy of the middle 80% of its filled states, over all its element's atoms, and its marks are the means around their 10% and 90% points. Its count includes its share of the bonds, so a formally empty shell has one too.", "Energies are from the Fermi level, and states are counted down to −12 eV, or −17 for Se 4p. A shell may have gaps between its marks, so its centre is a mean and needn't be a level. Weight in a distant band can pull a mark far out, and the centre too.", "Densities of states are of both spins, and are converged to about 5%, except beside narrow peaks and in dips. Those at the Fermi level are averaged over about 0.1 eV, so beside a steep edge they take in its tail.", "The rest of the states lies in shells that aren't named, such as most elements' outer s, or in no orbital, as between the atoms. Most metals' empty p shells aren't projected on, so their neighbours' counts and shares take in part of that weight.", "These states are calculated without spin–orbit coupling, which would split Se 4p.", "The remaining notes are on the crystal's structure and ground state.", "Without a U, r²SCAN can turn an insulating sulfide or selenide with moments into a metal, as r²SCAN did GaV₄S₈ in our tests, though most such metals had no gap in HSE06 either.", "r²SCAN can give a metal moments that are too large, or that the real one lacks, and can choose the wrong order."], "structure": {"cell": {"a": 7.142, "c": 17.574}, "sites": [["Cu", "3a", 0, 0, 0], ["Cu", "6c", 0, 0, 0.3759], ["Ni", "9d", 0.5, 0, 0.5], ["Se", "6c", 0, 0, 0.2397], ["Se", "18h", 0.1546, 0.8454, 0.0892]], "relaxed_in": "r²SCAN", "starting_structure": "a calculated one from the Alexandria database"}, "values": {"filled_shells": {"Cu 3d": {"electrons_per_atom": 9.6, "centre_eV": -3.05, "lower_mark_eV": -4.5, "upper_mark_eV": -1.7}, "Ni 3d": {"electrons_per_atom": 8.6, "centre_eV": -2.74, "lower_mark_eV": -4.5, "upper_mark_eV": -1.5}, "Se 4p": {"electrons_per_atom": 4.5, "centre_eV": -3.69, "lower_mark_eV": -6.0, "upper_mark_eV": -0.8}}, "states_at_the_fermi_level_per_eV_per_atom": 0.55, "mean_states_per_eV_per_atom_in_ranges_from_the_fermi_level": {"−1.5 to 0 eV": 0.5, "−0.3 to 0 eV": 0.55, "0 to 0.3 eV": 0.61, "0 to 1.5 eV": 0.58}, "shares_at_the_fermi_level_percent": {"Se 4p": 65, "Ni 3d": 16, "Cu 3d": 14, "the rest": 5}, "states_at_the_fermi_level_per_eV_per_atom_of_its_element": {"Cu 3d": 0.35, "Ni 3d": 0.43, "Se 4p": 0.63}}, "ground_state": {"method": "r²SCAN", "program": "our DFT code", "energy_above_hull_meV_per_atom": 26, "magnetic_order": "ferromagnetic"}, "notes_on_the_results": {"notes": ["Within 1.5 eV of the Fermi level the density of states, per eV and atom and averaged over about 0.1 eV, is highest (0.68) at the lower end of that range. Within 1.5 eV of the Fermi level it is lowest (0.30) at −1.05 eV."]}, "run_times": {"this_property": ["Our DFT code, r²SCAN single point with density of states (14 atoms, 6×6×6 k-mesh, 11×11×11 k-mesh for the density of states, spin-polarised): 74 s on 16 vCPUs (AMD EPYC)."]}}